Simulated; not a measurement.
{"formula": "GdSbO2Br2", "space_group": "P4mm", "property": "one free layer's structure and bands, and the energy to peel it off the crystal", "method": {"name": "r²SCAN+rVV10", "program": "dft", "known_error": "Layers with moments or a Hubbard U are all but untested against measurement, and in our tests of r²SCAN+rVV10 on others its exfoliation energies lay within the wide scatter of measurements for three crystals and 35% under the one measurement for a fourth, the gaps of 11 monolayers were on average a fifth narrower than tunnelling spectra give on a substrate (which itself narrows them), and the ionisation energies of three dichalcogenides were within 0.15 eV of the usual values on a substrate, so that with the narrow gaps their affinities came out 0.4 to 0.6 eV too large, while wide-gap BN's ionisation energy was 1.5 eV too small."}, "notes": ["A layer's two faces differ, and the crystal's layers all point one way, so the free layer's energy includes that of the field across it, which the crystal lacks.", "The gap is called direct or indirect in the zone of the layer's magnetic cell.", "The layer is polar, so its ionisation energies and affinities are for its lower face and then its upper one, by the heights in its structure.", "The layer's values leave out spin–orbit coupling, which can narrow a gap by several tenths of an eV, and move its edges, where they have Sb states.", "The free layer keeps the order of spins that it has within the crystal, and no other was tried.", "The shortest contact between the crystal's layers is Br–Br.", "The layer was relaxed with about 14 Å of vacuum between its images, keeping its symmetry, and wasn't tested for distortions or unstable vibrations. Its cell is converged to about 0.3% by its stress, with any steps made between relaxations in fixed cells.", "The space group and the ground state are the bulk crystal's, as are the sizes of the errors in the later notes, though their warnings about the method hold for the layer too.", "The remaining notes are on the crystal's structure and ground state.", "The gap in r²SCAN+rVV10 is typically 20 to 30% too narrow, by our tests.", "r²SCAN+rVV10 can choose the wrong magnetic order, or give one to a crystal that really has none."], "caution": "Some of these results are doubtful; see the notes after them.", "structure": {"free_layer": {"layer_group_in_its_standard_setting": "p4mm", "cell": {"a": 5.408, "b": 5.408, "gamma": 90.0}, "columns": ["element", "x", "y", "height_Å", "moment_within_its_sphere_μB"], "atoms": [["Gd", 0.0, 0.5, -1.165, -6.84], ["Gd", 0.5, 0.0, -1.165, 6.84], ["Sb", 0.0, 0.0, 1.218, 0.0], ["Sb", 0.5, 0.5, 1.218, 0.0], ["O", 0.25, 0.25, 0.023, 0.0], ["O", 0.25, 0.75, 0.023, 0.0], ["O", 0.75, 0.25, 0.023, 0.0], ["O", 0.75, 0.75, 0.023, 0.0], ["Br", 0.0, 0.0, -2.8, 0.0], ["Br", 0.5, 0.5, -2.8, 0.0], ["Br", 0.0, 0.5, 2.8, 0.0], ["Br", 0.5, 0.0, 2.8, 0.0]], "relaxed_in": "r²SCAN+rVV10"}, "bulk_crystal": {"cell": {"a": 3.846, "c": 7.946}, "sites": [["Gd", "1a", 0, 0, 0], ["Sb", "1b", 0.5, 0.5, 0.2985], ["O", "2c", 0.5, 0, 0.1556], ["Br", "1a", 0, 0, 0.5065], ["Br", "1b", 0.5, 0.5, 0.815]], "relaxed_in": "r²SCAN+rVV10", "starting_structure": "a calculated one, made by putting other elements into a structure from the Materials Project or the Crystallography Open Database and relaxing it with the learned potential PET-OMat"}}, "values": {"exfoliation_energy_meV_per_Å2": 25.3, "exfoliation_energy_meV_per_atom": 62, "exfoliation_energy_without_relaxing_the_layer_meV_per_Å2": 32.4, "layer_band_gap_eV": 2.11, "layer_gap_is_direct": false, "layer_least_direct_gap_eV": 2.93, "layer_valence_top_at": "M", "layer_conduction_bottom_at": "Γ", "layer_ionisation_energy_eV": [5.65, 7.16], "layer_electron_affinity_eV": [3.54, 5.04], "layer_step_in_vacuum_level_eV": 1.51, "layer_magnetic_order": "antiferromagnetic", "layer_thickness_between_outermost_nuclei_Å": 5.6, "layer_strain_when_freed_percent": -0.6, "layer_spacing_in_the_crystal_Å": 7.95, "shortest_contact_between_layers_Å": 3.66}, "ground_state": {"method": "r²SCAN+rVV10", "program": "dft", "energy_above_hull_meV_per_atom": 24, "magnetic_order": "antiferromagnetic"}, "notes_on_the_results": {"notes": ["Where the edges lie is less sure than the gap, since other valleys may come close.", "The layer's gap in HSE06 isn't given, since that is set up only for a layer with a gap of its own whose two faces' vacuum levels differ by under 0.5 eV.", "In the DFT code's r²SCAN+rVV10, with no dipole correction, the layer's gap is 2.06 eV with spin–orbit coupling and 2.13 eV without. Without the dipole correction, the field of the layer's images can move both these results, so neither can be set against the 2.11 eV that it has with that correction. The run with the coupling was started with the spins along the layer's normal.", "The gap with spin–orbit coupling isn't given as a value, since its run lacks a dipole correction.", "The cell given is the layer's magnetic one, with 2 times the area of its chemical cell.", "The remaining notes are on the crystal's structure and ground state.", "The crystal's relaxation moved far from the starting structure."]}, "run_times": {"this_property": ["r²SCAN+rVV10 single point, 3 runs (12 atoms, spin-polarised): from 23 s (100 k-points) to 35 s (25 k-points, cell with vacuum) on 4 vCPUs (Intel Xeon), summing to 87 s.", "r²SCAN+rVV10 single point (12 atoms, 100 k-points, spin-polarised): 12 s on 16 vCPUs (Intel Xeon).", "r²SCAN+rVV10 relaxation in a fixed cell, 3 runs (12 atoms, 25 k-points, spin-polarised, cell with vacuum): from 13 s to 28 s (both of those: 5 steps) on 16 vCPUs (Intel Xeon), summing to 57 s.", "r²SCAN+rVV10 single point with band energies, 5 runs (12 atoms, spin-polarised, cell with vacuum): from 14 s (16 k-points, bands at 11 k-points) to 31 s (25 k-points, bands at 25 k-points) on 16 vCPUs (Intel Xeon), summing to 1.8 min.", "r²SCAN+rVV10+SOC single point with band energies (12 atoms, 16 k-points, bands at 11 k-points, cell with vacuum): 31 s on 16 vCPUs (Intel Xeon).", "Together these used 61 vCPU-minutes."]}}